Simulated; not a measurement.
{"material": "monolayer Sb₂Te₃ on Mo(110)", "family": "contacts to monolayer semiconductors", "design": {"channel": "Sb2Te3", "contact": "Mo", "face": null}, "system": "monolayer Sb₂Te₃ on Mo(110)", "channel": "Sb₂Te₃", "contact": "Mo", "contact_structure": "bcc", "contact_face": "(110)", "method": "One unstrained sheet on a slab of the contact, relaxed in r²SCAN+rVV10 by our DFT code, with 0.1 eV of Gaussian smearing, from a structure that the learned potential PET-MAD had chosen and relaxed. The free sheet's HSE06 band edges, with spin–orbit shifts from r²SCAN in VASP, are placed by the electrostatic potential at the sheet's innermost atoms. The values are the cells' weighted mean.", "check_against_measurements": {"summary": "Against published spectra of 18 monolayers on clean conductors (such as those of Bruix et al.), hole barriers were 0.20 eV off (root mean square, and 0.64 at worst), and the change from one channel to another 0.13 eV off, while three monolayer transistors' electron barriers (Xing et al. and Liu et al.) were 0.16 to 0.63 eV under the calculated ones. The change from one contact to another is much less sure: in those spectra it was 0.23 eV off, no better than predicting no change (0.20), and in devices, mostly of thicker flakes that were calculated as one sheet, it was 0.34 eV off against 0.42, a gain that rests on one laboratory's series, with only 5 of 14 large calculated changes measured at half their size or more. One more measured contact gave no result, as its relaxation didn't settle. A later comparison, with one spectrum each of MoSSe, WSSe, PtTe₂, phosphorene, arsenene and PbI₂ (such as that of Sakano et al.), was worse: their hole barriers were 0.38 eV off (0.73 for phosphorene), and a change of channel 0.41 eV, against 0.73 for predicting none. Beyond those, only the dichalcogenides of Mo and W, PtSe₂, InSe and GaSe were compared. The other properties, the metallic compounds and most of the other contacts weren't.", "properties": {"electron barrier": {"bar": "missed, with an error of 0.23 eV in a change of contact in spectra, against 0.20 for predicting no change, though it met the bar in devices and, over all the spectra, for a change of channel", "least_change_taken_as_resolved": "0.45 eV"}, "hole barrier": {"bar": "missed, with an error of 0.23 eV in a change of contact in spectra, against 0.20 for predicting no change, though it met the bar in devices and, over all the spectra, for a change of channel", "least_change_taken_as_resolved": "0.45 eV"}}, "failed": {"a barrier's change between two contacts, against spectra": "an error in a change of 0.23 eV, against a bar of 0.40 and 0.20 for predicting no change, though it beat that against devices"}}, "limits": "This is an ideal, clean and static contact to an undoped sheet, unlike a metal that is evaporated straight onto one. The free sheet's edges are moved rigidly, which leaves out the contact's screening of the gap and the mixing of their states. Barriers read from transistors can be far lower. Only pure Fe, Co and Ni have spin, and no charge density wave is looked for, though a contact's free top layer can relax into one. The sheet can shift one thin slab's work function by up to about 0.3 eV.", "caution": "Some of these results are doubtful; see the notes after them.", "definitions": "The electron barrier is the sheet's conduction edge less the Fermi level, and the hole barrier the Fermi level less its valence edge. The spacing is between the two facing planes of atoms. The work of separation parts the two without letting either relax.", "free_sheet": {"structure": "quintuple layer", "lattice_A": [4.263, 4.263], "ionisation_energy_eV": 5.16, "electron_affinity_eV": 4.426}, "values": {"electron_barrier_eV": -0.343, "hole_barrier_eV": 1.077, "work_function_of_slab_underside_eV": 4.668, "vacuum_level_change_on_adding_sheet_eV": -0.33, "rigid_work_of_separation_J_per_m2": 2.086, "spacing_between_outer_planes_A": 2.412}, "cells": [{"contact_thickness": "4 planes", "contact_strains": [0.044, -0.041], "area_A2": 62.96, "weight": 0.5, "values": {"electron_barrier_eV": -0.337, "hole_barrier_eV": 1.071, "work_function_of_slab_underside_eV": 4.661, "vacuum_level_change_on_adding_sheet_eV": -0.314, "rigid_work_of_separation_J_per_m2": 2.081, "spacing_between_outer_planes_A": 2.413}, "largest_force_eV_per_A": 0.031, "structure_from_learned_potential": {"cell_A": [[0.0, 7.384, 0.0], [-8.527, 0.0, 0.0], [0.0, 0.0, 30.691]], "symbols": ["Sb", "Sb", "Te", "Te", "Te", "Sb", "Sb", "Te", "Te", "Te", "Sb", "Sb", "Te", "Te", "Te", "Sb", "Sb", "Te", "Te", "Te", "Mo", "Mo", "Mo", "Mo", "Mo", "Mo", "Mo", "Mo", "Mo", "Mo", "Mo", "Mo", "Mo", "Mo", "Mo", "Mo", "Mo", "Mo", "Mo", "Mo", "Mo", "Mo", "Mo", "Mo", "Mo", "Mo", "Mo", "Mo", "Mo", "Mo", "Mo", "Mo", "Mo", "Mo", "Mo", "Mo"], "positions_A": [[-11.65, 3.679, 18.0], [-11.638, 6.127, 21.888], [-9.487, 4.813, 19.774], [-11.642, 3.557, 23.509], [-11.796, 5.887, 15.774], [-13.732, 7.33, 17.834], [-13.764, 9.814, 21.805], [-11.656, 8.558, 19.814], [-13.747, 7.246, 23.604], [-13.729, 9.674, 15.912], [-7.337, 3.716, 17.859], [-7.382, 6.106, 21.979], [-5.236, 4.887, 20.014], [-7.4, 3.688, 23.58], [-7.337, 6.312, 15.832], [-9.563, 7.308, 17.721], [-9.505, 9.743, 21.891], [-7.387, 8.56, 19.517], [-9.509, 7.372, 23.691], [-9.512, 9.871, 16.221], [-1.869, 4.912, 13.522], [-0.948, 2.466, 13.546], [-0.025, 0.02, 13.52], [-4.748, 4.916, 13.545], [-3.77, 2.446, 13.521], [-2.823, 0.022, 13.497], [-7.575, 4.887, 13.5], [-6.664, 2.468, 13.526], [-5.69, -0.012, 13.58], [-0.947, 6.154, 11.383], [0.0, 3.692, 11.383], [-7.579, 1.231, 11.383], [-3.79, 6.154, 11.383], [-2.842, 3.692, 11.383], [-1.895, 1.231, 11.383], [-6.632, 6.154, 11.383], [-5.684, 3.692, 11.383], [-4.737, 1.231, 11.383], [0.0, 0.0, 9.107], [-7.579, 4.923, 9.107], [-6.632, 2.461, 9.107], [-2.842, 0.0, 9.107], [-1.895, 4.923, 9.107], [-0.947, 2.461, 9.107], [-5.684, 0.0, 9.107], [-4.737, 4.923, 9.107], [-3.79, 2.461, 9.107], [-7.579, 1.231, 7.0], [-6.632, 6.154, 7.0], [-5.684, 3.692, 7.0], [-1.895, 1.231, 7.0], [-0.947, 6.154, 7.0], [0.0, 3.692, 7.0], [-4.737, 1.231, 7.0], [-3.79, 6.154, 7.0], [-2.842, 3.692, 7.0]]}, "structure_after_dft": {"cell_A": [[0.0, 7.384, 0.0], [-8.527, 0.0, 0.0], [0.0, 0.0, 30.691]], "symbols": ["Sb", "Sb", "Te", "Te", "Te", "Sb", "Sb", "Te", "Te", "Te", "Sb", "Sb", "Te", "Te", "Te", "Sb", "Sb", "Te", "Te", "Te", "Mo", "Mo", "Mo", "Mo", "Mo", "Mo", "Mo", "Mo", "Mo", "Mo", "Mo", "Mo", "Mo", "Mo", "Mo", "Mo", "Mo", "Mo", "Mo", "Mo", "Mo", "Mo", "Mo", "Mo", "Mo", "Mo", "Mo", "Mo", "Mo", "Mo", "Mo", "Mo", "Mo", "Mo", "Mo", "Mo"], "positions_A": [[-11.531, 3.667, 18.035], [-11.549, 6.102, 22.215], [-9.419, 4.834, 19.713], [-11.478, 3.709, 23.729], [-11.518, 6.139, 15.868], [-13.649, 7.46, 17.895], [-13.759, 9.801, 21.763], [-11.524, 8.565, 19.549], [-13.748, 7.147, 23.699], [-13.664, 9.839, 15.874], [-7.287, 3.815, 17.922], [-7.234, 6.168, 21.869], [-5.255, 4.882, 20.072], [-7.274, 3.429, 23.592], [-7.045, 6.213, 15.728], [-9.311, 7.313, 17.582], [-9.427, 9.764, 22.081], [-7.232, 8.514, 19.94], [-9.598, 7.463, 23.842], [-9.357, 9.888, 16.179], [-1.884, 4.909, 13.501], [-0.931, 2.468, 13.501], [-0.012, 0.011, 13.522], [-4.73, 4.928, 13.541], [-3.777, 2.441, 13.478], [-2.844, 0.007, 13.468], [-7.58, 4.897, 13.446], [-6.644, 2.479, 13.529], [-5.688, 0.009, 13.501], [-0.947, 6.154, 11.339], [0.0, 3.692, 11.339], [-7.579, 1.231, 11.339], [-3.79, 6.154, 11.339], [-2.842, 3.692, 11.339], [-1.895, 1.231, 11.339], [-6.632, 6.154, 11.339], [-5.684, 3.692, 11.339], [-4.737, 1.231, 11.339], [0.0, 0.0, 9.103], [-7.579, 4.923, 9.103], [-6.632, 2.461, 9.103], [-2.842, 0.0, 9.103], [-1.895, 4.923, 9.103], [-0.947, 2.461, 9.103], [-5.684, 0.0, 9.103], [-4.737, 4.923, 9.103], [-3.79, 2.461, 9.103], [-7.579, 1.231, 6.985], [-6.632, 6.154, 6.985], [-5.684, 3.692, 6.985], [-1.895, 1.231, 6.985], [-0.947, 6.154, 6.985], [0.0, 3.692, 6.985], [-4.737, 1.231, 6.985], [-3.79, 6.154, 6.985], [-2.842, 3.692, 6.985]]}}, {"contact_thickness": "5 planes", "contact_strains": [0.044, -0.041], "area_A2": 62.96, "weight": 0.5, "values": {"electron_barrier_eV": -0.35, "hole_barrier_eV": 1.084, "work_function_of_slab_underside_eV": 4.676, "vacuum_level_change_on_adding_sheet_eV": -0.347, "rigid_work_of_separation_J_per_m2": 2.09, "spacing_between_outer_planes_A": 2.411}, "largest_force_eV_per_A": 0.032, "structure_from_learned_potential": {"cell_A": [[0.0, 7.384, 0.0], [-8.527, 0.0, 0.0], [0.0, 0.0, 32.931]], "symbols": ["Sb", "Sb", "Te", "Te", "Te", "Sb", "Sb", "Te", "Te", "Te", "Sb", "Sb", "Te", "Te", "Te", "Sb", "Sb", "Te", "Te", "Te", "Mo", "Mo", "Mo", "Mo", "Mo", "Mo", "Mo", "Mo", "Mo", "Mo", "Mo", "Mo", "Mo", "Mo", "Mo", "Mo", "Mo", "Mo", "Mo", "Mo", "Mo", "Mo", "Mo", "Mo", "Mo", "Mo", "Mo", "Mo", "Mo", "Mo", "Mo", "Mo", "Mo", "Mo", "Mo", "Mo", "Mo", "Mo", "Mo", "Mo", "Mo", "Mo", "Mo", "Mo", "Mo"], "positions_A": [[-11.648, 3.682, 20.239], [-11.634, 6.128, 24.127], [-9.484, 4.816, 22.012], [-11.639, 3.556, 25.748], [-11.799, 5.889, 18.005], [-13.728, 7.332, 20.072], [-13.761, 9.813, 24.044], [-11.652, 8.559, 22.052], [-13.742, 7.246, 25.844], [-13.727, 9.674, 18.146], [-7.332, 3.717, 20.099], [-7.379, 6.108, 24.22], [-5.232, 4.889, 22.255], [-7.397, 3.689, 25.819], [-7.333, 6.313, 18.064], [-9.561, 7.311, 19.952], [-9.502, 9.745, 24.129], [-7.385, 8.561, 21.752], [-9.506, 7.374, 25.93], [-9.508, 9.876, 18.46], [-1.868, 4.91, 15.759], [-0.947, 2.466, 15.786], [-0.026, 0.02, 15.757], [-4.748, 4.915, 15.783], [-3.767, 2.447, 15.758], [-2.82, 0.024, 15.733], [-7.576, 4.886, 15.737], [-6.664, 2.466, 15.764], [-5.69, -0.011, 15.819], [-0.947, 6.154, 13.612], [0.0, 3.692, 13.612], [-7.579, 1.231, 13.612], [-3.79, 6.154, 13.612], [-2.842, 3.692, 13.612], [-1.895, 1.231, 13.612], [-6.632, 6.154, 13.612], [-5.684, 3.692, 13.612], [-4.737, 1.231, 13.612], [0.0, 0.0, 11.36], [-7.579, 4.923, 11.36], [-6.632, 2.461, 11.36], [-2.842, 0.0, 11.36], [-1.895, 4.923, 11.36], [-0.947, 2.461, 11.36], [-5.684, 0.0, 11.36], [-4.737, 4.923, 11.36], [-3.79, 2.461, 11.36], [-7.579, 1.231, 9.115], [-6.632, 6.154, 9.115], [-5.684, 3.692, 9.115], [-1.895, 1.231, 9.115], [-0.947, 6.154, 9.115], [0.0, 3.692, 9.115], [-4.737, 1.231, 9.115], [-3.79, 6.154, 9.115], [-2.842, 3.692, 9.115], [-6.632, 2.461, 7.0], [-5.684, 0.0, 7.0], [-4.737, 4.923, 7.0], [-0.947, 2.461, 7.0], [0.0, 0.0, 7.0], [-7.579, 4.923, 7.0], [-3.79, 2.461, 7.0], [-2.842, 0.0, 7.0], [-1.895, 4.923, 7.0]]}, "structure_after_dft": {"cell_A": [[0.0, 7.384, 0.0], [-8.527, 0.0, 0.0], [0.0, 0.0, 32.931]], "symbols": ["Sb", "Sb", "Te", "Te", "Te", "Sb", "Sb", "Te", "Te", "Te", "Sb", "Sb", "Te", "Te", "Te", "Sb", "Sb", "Te", "Te", "Te", "Mo", "Mo", "Mo", "Mo", "Mo", "Mo", "Mo", "Mo", "Mo", "Mo", "Mo", "Mo", "Mo", "Mo", "Mo", "Mo", "Mo", "Mo", "Mo", "Mo", "Mo", "Mo", "Mo", "Mo", "Mo", "Mo", "Mo", "Mo", "Mo", "Mo", "Mo", "Mo", "Mo", "Mo", "Mo", "Mo", "Mo", "Mo", "Mo", "Mo", "Mo", "Mo", "Mo", "Mo", "Mo"], "positions_A": [[-11.484, 3.603, 20.262], [-11.495, 6.023, 24.402], [-9.377, 4.766, 21.931], [-11.408, 3.616, 25.918], [-11.459, 6.086, 18.101], [-13.596, 7.329, 20.185], [-13.685, 9.686, 23.969], [-11.475, 8.496, 21.806], [-13.694, 7.018, 25.935], [-13.654, 9.703, 18.106], [-7.214, 3.747, 20.115], [-7.178, 6.053, 24.113], [-5.194, 4.768, 22.315], [-7.221, 3.371, 25.788], [-7.004, 6.174, 17.965], [-9.272, 7.243, 19.81], [-9.382, 9.688, 24.289], [-7.16, 8.435, 22.117], [-9.547, 7.389, 26.047], [-9.313, 9.821, 18.405], [-1.881, 4.907, 15.734], [-0.932, 2.464, 15.73], [-0.001, 0.008, 15.762], [-4.736, 4.939, 15.765], [-3.778, 2.444, 15.712], [-2.843, 0.009, 15.706], [-7.572, 4.901, 15.677], [-6.645, 2.487, 15.766], [-5.683, 0.013, 15.749], [-0.947, 6.154, 13.577], [0.0, 3.692, 13.577], [-7.579, 1.231, 13.577], [-3.79, 6.154, 13.577], [-2.842, 3.692, 13.577], [-1.895, 1.231, 13.577], [-6.632, 6.154, 13.577], [-5.684, 3.692, 13.577], [-4.737, 1.231, 13.577], [0.0, 0.0, 11.354], [-7.579, 4.923, 11.354], [-6.632, 2.461, 11.354], [-2.842, 0.0, 11.354], [-1.895, 4.923, 11.354], [-0.947, 2.461, 11.354], [-5.684, 0.0, 11.354], [-4.737, 4.923, 11.354], [-3.79, 2.461, 11.354], [-7.579, 1.231, 9.12], [-6.632, 6.154, 9.12], [-5.684, 3.692, 9.12], [-1.895, 1.231, 9.12], [-0.947, 6.154, 9.12], [0.0, 3.692, 9.12], [-4.737, 1.231, 9.12], [-3.79, 6.154, 9.12], [-2.842, 3.692, 9.12], [-6.632, 2.461, 7.007], [-5.684, 0.0, 7.007], [-4.737, 4.923, 7.007], [-0.947, 2.461, 7.007], [0.0, 0.0, 7.007], [-7.579, 4.923, 7.007], [-3.79, 2.461, 7.007], [-2.842, 0.0, 7.007], [-1.895, 4.923, 7.007]]}}], "notes_on_the_results": {"notes": ["in the slab's own method the sheet's conduction edge lies at −0.11 eV from the Fermi level, so with 0.1 eV of smearing electrons enter that band and hold the Fermi level there; the electron barrier uses HSE06's edge with its spin–orbit shift, which lies at −0.23 eV from that one", "a negative electron barrier means that there is none, and its size is overstated, by up to 0.23 eV, since in the slab's own method, which has no spin–orbit coupling, that band begins to fill so much later", "a bond in the sheet has changed by over 10%, so the barriers only say where the free sheet's edges would lie"]}, "run_times": ["starting structure from the learned potential PET-MAD, 2 runs (56 to 65 atoms): 44 to 45 s each on 16 vCPUs (AMD EPYC).", "r²SCAN+rVV10 relaxation in our DFT code, 2 runs (56 to 65 atoms): 892 to 1,417 s each on 16 vCPUs (AMD EPYC, Intel Xeon).", "r²SCAN+rVV10 single point in our DFT code, 2 runs (56 to 65 atoms): 126 to 370 s each on 16 vCPUs (AMD EPYC, Intel Xeon).", "r²SCAN+rVV10 single points on the whole and its two parts in our DFT code, 2 runs (56 to 65 atoms): 151 to 273 s each on 16 vCPUs (AMD EPYC, Intel Xeon)."]}